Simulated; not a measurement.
{"formula": "AgCuOsCl6", "space_group": "P-31c", "property": "electric field gradients and quadrupole couplings", "method": {"name": "r²SCAN", "program": "dft", "known_error": "These runs use the DFT code's usual PAW data, as the ground state did."}, "notes": ["The gradients are for atoms at rest. Vzz is the tensor's principal value of largest size. A coupling is the size of eQVzz/h, for the isotope's tabulated quadrupole moment Q (Stone, IAEA, INDC(NDS)-0833, 2021).", "Spin–orbit coupling is left out, which can move the gradients at and beside Os. In our tests it moved some heavy elements' by next to nothing, and Bi's in Bi₂Se₃ by over half.", "We haven't compared a gradient at Os with measurement, so the known error doesn't cover it.", "The gradients are those of the magnetic state, whose order, uneven filling of the orbitals or slight distortion can give a site a gradient or an asymmetry that the structure's symmetry forbids. Where it makes a site's atoms differ, the largest is given. An NQR line leaves out the hyperfine field of that order, which would split it.", "The gradient at Os depends on how its open d shell is filled, which spin–orbit coupling, left out here, can change. In our tests on four salts of Fe with nearly degenerate d orbitals, the splittings were mostly 1.6 to 3 times too large.", "The remaining notes are on the crystal's structure and ground state.", "r²SCAN binds monovalent Cu in halides too weakly against divalent Cu and the metal, by 0.3 to 0.5 eV for each Cu atom in our tests against measurement. So it makes the real CuCl, CuBr and CuI unstable, and halides with less Cu too stable.", "The magnetic orders were compared without spin–orbit coupling, which is strong on Os, and can change which is lowest.", "r²SCAN can choose the wrong magnetic order, or give one to a crystal that really has none."], "caution": "Some of these results are doubtful; see the notes after them.", "structure": {"cell": {"a": 6.23, "c": 11.627}, "sites": [["Ag", "2b", 0, 0, 0], ["Cu", "2c", "1/3", "2/3", 0.25], ["Os", "2d", "2/3", "1/3", 0.25], ["Cl", "12i", 0.0139, 0.3652, 0.636]], "relaxed_in": "r²SCAN", "starting_structure": "a calculated one from the Alexandria database"}, "values": {"sites": {"Ag": {"Vzz_1e21_V_per_m2": -1.92, "asymmetry": 0.0}, "Cu": {"Vzz_1e21_V_per_m2": 0.87, "asymmetry": 0.0, "isotope": "63Cu", "quadrupole_coupling_size_MHz": 4.63, "highest_NQR_line_MHz": 2.32}, "Os": {"Vzz_1e21_V_per_m2": 1.57, "asymmetry": 0.0, "Vzz_axis": "along c", "isotope": "189Os", "quadrupole_coupling_size_MHz": 32.7, "highest_NQR_line_MHz": 16.4}, "Cl": {"Vzz_1e21_V_per_m2": -14.3, "asymmetry": 0.98, "isotope": "35Cl", "quadrupole_coupling_size_MHz": 28.3, "highest_NQR_line_MHz": 16.2}}}, "ground_state": {"method": "r²SCAN", "program": "dft", "energy_above_hull_meV_per_atom": 34, "magnetic_order": "antiferromagnetic"}, "notes_on_the_results": {"notes": ["By Löwdin's projections in the DFT code, Os's d orbitals hold 6.56 electrons, and dxy + dx²−y² − (dxz + dyz)/2 − dz² is 0.00, with z along the axis of Vzz. These counts move charge from anions to cations, so they compare only between sites with like neighbours, and to about 0.03 electron. A positive imbalance makes Vzz more positive, but uneven p orbitals, which aren't counted, often outweigh it.", "Where the asymmetry is near 1, Vzz's sign and axis say little.", "The remaining notes are on the crystal's structure and ground state.", "Without a U, the gap in r²SCAN of a compound with moments on an open d shell can be several times too narrow."]}, "run_times": {"this_property": ["r²SCAN single point with electric field gradients (18 atoms, 320 k-points, spin-polarised): 3.7 min on 4 vCPUs (Intel Xeon).", "r²SCAN single point (18 atoms, 320 k-points, spin-polarised): 2.9 min on 16 vCPUs (Intel Xeon).", "Together these used 62 vCPU-minutes."]}}